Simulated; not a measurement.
{"material": "amorphous SiO₂/largely crystalline HfO₂ with an oxide layer of 75% Ga and 25% Ti", "family": "dipole layers between amorphous silica and largely crystalline hafnia", "design": {"dopant": "Ga", "codopant": "Ti", "share": 25}, "added_cations_1e14_per_cm2": {"Ga": 5.44, "Ti": 1.81}, "method": "Learned potentials made this structure. NEP89 quenched the two films, and PET-MAD relaxed them, and then, with every mass set to 25 u, melted the middle of the stack at 5000 K, held it at 3200 K for 4.5 ps, cooled it to 1400 K in 9 ps and then to 100 K, and relaxed it. r²SCAN at 500 eV (PAW, Γ point, dipole correction) then relaxed it for up to 12 steps, towards 0.12 eV/Å. Atoms tagged 0 stayed where the potentials put them, and those tagged 2 moved as one body. The undoped stacks' and crystalline oxides' values were calculated beforehand in the DFT code, with the same PAW files. A threshold shift is the vacuum step of a blank, which is the same stack with a layer of HfO₂, less this stack's.", "check_against_measurements": "This method missed its check: for six elements, differences between mean shifts were 0.32 V off, where 0.25 was allowed and predicting no change gives 0.44. That supports a large change's direction, and not its size. The other quantities are unchecked. No measured shift was compared for Ga. Measured with Ti alone, in other stacks: about +0.25 V for 1 nm of its oxide (Maeng et al., Applied Physics Letters 96, 082905, 2010).", "limits": "There is no silicon channel, gate metal or fixed charge, and the layer was put at the interface by hand. The potentials have no explicit long-range electrostatics. PET-MAD's energies favour large dipoles more than r²SCAN's do, so it probably exaggerates differences between layers. The slab's free faces can set its gap. The melt's height is fixed by an assumed volume for each oxide, which the added thickness mostly repeats.", "note": "This is one small glass. Its step scatters from glass to glass by 0.6 to 1.2 V, depending on the layer, so only the mean of many is a prediction. A state's shares are as the DFT code divides it among the atoms, and another division would give other shares.", "zero_of_the_shifts": "The blank only adds HfO₂ to HfO₂, which should shift nothing, yet its vacuum step lies 0.26 ± 0.05 V from that of the stack with no layer, for an unknown cause. So the zero of these shifts is unsure by about that much, and those from the blank were mostly more negative than the measured ones.", "threshold_shift_of_all_cells_V": {"mean": 0.077, "standard_error": 0.066, "cells": 128, "mean_from_the_stack_with_no_layer": 0.342}, "r2SCAN": {"vacuum_step_hafnia_less_silica_eV": -2.022, "slab_gap_eV": 2.949, "highest_filled_state_shares": {"O": 0.96, "Si": 0.02, "Hf": 0.0, "Ti": 0.0, "Ga": 0.02}, "lowest_empty_state_shares": {"O": 0.23, "Si": 0.0, "Hf": 0.07, "Ti": 0.7, "Ga": 0.0}, "threshold_shift_V": 0.347, "largest_force_left_eV_per_angstrom": 0.064, "dopants": {"Ga": {"effective_coordination_number": 4.02, "oxygen_bond_angstrom": 1.862, "share_of_its_oxygens_on_Si": 0.43, "share_of_its_oxygens_on_Hf": 0.78}, "Ti": {"effective_coordination_number": 4.39, "oxygen_bond_angstrom": 1.884, "share_of_its_oxygens_on_Si": 0.12, "share_of_its_oxygens_on_Hf": 0.88}}, "Si_O_Si_bridges": 40, "oxygens_on_one_Si": 16, "O_O_bonds": 0}, "structure_from_the_learned_potentials": {"cell_angstrom": [10.5, 10.5, 29.0], "elements": "O O O Si O O O Si Si Si O O O O Si O O O O O O O O O O Si Si O O O Si Si O Si O O Si O O O Si Si Si O Si O O Si O O O O O O O O Si O Si O O Si Si O Si O Si Si O Si O O O Hf O O Hf O O Hf O O O Hf O O Hf Hf Hf O O Hf Hf O O O Hf Hf O O O O O O O Hf O Hf Hf Hf O O O O O O O Hf O O Hf O O Hf O Hf O O O Hf Hf O Hf O O O O O O O O Hf Hf O Ti O O O O O Ti Ga O O O O O Ga O O Ga Ga Ga Ga O", "tags": "100111011010110110000010100110101110001000001010011100100010110000110111221221111112122221112211212222122111121212221111221121111111212112222121111111111111111111111", "positions_angstrom": [[6.598, 9.908, 12.393], [8.244, 7.063, 5.298], [1.873, 1.411, 7.117], [1.721, 3.423, 11.406], [1.122, 4.735, 12.168], [2.587, 6.734, 10.327], [1.326, 9.439, 7.386], [7.842, 6.08, 11.272], [9.709, 2.48, 9.792], [7.905, 9.722, 8.593], [8.2, 1.827, 16.07], [9.821, 8.393, 6.576], [9.302, 5.988, 12.027], [2.418, 2.44, 12.465], [4.308, 3.884, 6.506], [0.638, 9.37, 13.685], [5.366, 3.438, 10.48], [9.495, 9.501, 8.923], [7.973, 9.884, 5.382], [5.726, 4.216, 5.783], [7.394, 2.097, 5.65], [3.8, 10.243, 7.611], [7.315, 9.478, 16.897], [7.485, 3.846, 7.699], [7.743, 6.009, 9.629], [7.238, 3.66, 6.086], [0.405, 1.994, 6.866], [0.54, 2.585, 10.7], [6.94, 4.938, 11.918], [1.698, 5.361, 7.853], [3.19, 8.201, 10.827], [2.68, 9.256, 8.234], [2.789, 3.922, 10.289], [2.209, 8.942, 13.761], [8.705, 1.424, 10.499], [7.784, 0.582, 7.712], [1.443, 4.853, 6.322], [3.001, 4.612, 5.812], [6.774, 2.357, 12.489], [8.394, 4.509, 5.308], [8.338, 4.94, 8.557], [3.43, 1.327, 7.506], [1.965, 6.646, 8.792], [0.536, 7.417, 8.849], [6.353, 8.829, 11.186], [4.382, 4.26, 8.11], [9.158, 4.006, 9.622], [0.031, 8.687, 7.979], [7.431, 8.528, 7.554], [2.595, 9.412, 9.872], [3.166, 9.628, 19.553], [4.818, 8.346, 10.915], [0.649, 3.451, 6.229], [0.347, 5.81, 5.519], [6.947, 9.622, 9.879], [4.195, 2.248, 6.419], [9.213, 5.822, 5.834], [9.158, 5.789, 7.461], [5.965, 3.648, 11.996], [9.852, 1.128, 5.986], [2.643, 8.419, 12.324], [10.127, 10.483, 14.272], [8.248, 0.815, 6.158], [3.086, 7.684, 8.173], [8.273, 8.459, 6.139], [10.147, 2.132, 8.262], [10.29, 5.121, 12.991], [4.103, 3.407, 9.491], [3.798, 1.894, 8.979], [6.6, 1.894, 16.015], [9.576, 3.799, 13.603], [4.788, 4.025, 13.027], [9.231, 1.101, 21.427], [5.308, 9.937, 22.127], [3.541, 2.205, 15.167], [4.034, 2.795, 23.325], [5.507, 6.258, 21.815], [9.706, 3.07, 17.663], [9.547, 8.001, 21.075], [4.016, 4.236, 19.177], [2.79, 1.794, 18.854], [8.52, 4.897, 15.989], [0.361, 1.426, 14.527], [2.927, 7.82, 23.071], [5.095, 4.59, 17.618], [1.139, 4.471, 21.632], [5.401, 2.724, 21.785], [7.861, 1.058, 22.963], [0.47, 6.467, 21.614], [0.301, 9.946, 19.382], [3.488, 10.38, 17.266], [4.627, 0.714, 18.985], [2.687, 4.474, 22.934], [3.488, 9.775, 23.52], [8.819, 3.786, 21.062], [7.193, 6.95, 20.689], [0.069, 2.669, 21.892], [4.353, 0.228, 15.569], [6.106, 8.206, 22.616], [6.956, 6.045, 23.312], [3.893, 4.378, 21.289], [6.421, 4.443, 21.408], [5.14, 2.587, 19.674], [8.821, 9.579, 22.925], [1.233, 8.415, 22.162], [1.747, 5.591, 16.235], [9.024, 8.38, 18.413], [7.372, 9.424, 14.8], [8.779, 2.517, 19.335], [8.082, 7.679, 22.486], [0.293, 2.526, 19.819], [9.23, 2.728, 23.444], [9.661, 5.748, 19.711], [1.556, 2.804, 23.497], [1.657, 6.229, 23.376], [1.211, 0.812, 21.956], [5.816, 9.638, 19.788], [6.86, 8.4, 18.52], [0.725, 0.806, 17.309], [2.266, 4.484, 18.111], [10.318, 9.908, 21.363], [3.961, 7.848, 21.413], [7.467, 3.92, 18.707], [1.168, 2.767, 17.984], [6.245, 0.115, 23.702], [4.37, 7.266, 15.971], [8.233, 0.738, 18.783], [6.191, 0.823, 14.855], [5.282, 8.929, 15.11], [3.417, 7.646, 19.238], [9.559, 3.223, 15.502], [2.826, 6.948, 17.372], [7.993, 4.371, 22.81], [4.64, 6.106, 19.752], [6.524, 0.996, 21.398], [1.452, 7.082, 19.725], [9.472, 9.88, 15.629], [6.755, 2.81, 23.293], [9.386, 6.104, 22.822], [3.911, 0.998, 21.449], [4.112, 6.086, 23.334], [9.412, 10.196, 17.651], [2.786, 1.194, 23.095], [2.661, 7.93, 14.925], [6.687, 5.028, 16.872], [2.903, 10.423, 14.123], [0.257, 5.952, 14.39], [6.048, 6.204, 15.732], [0.086, 6.682, 16.902], [1.0, 3.694, 16.018], [7.881, 5.409, 19.707], [2.139, 1.707, 14.033], [7.312, 6.365, 18.186], [5.042, 7.968, 17.791], [6.154, 3.414, 15.623], [3.516, 5.322, 15.324], [8.208, 7.693, 14.714], [7.728, 0.936, 11.98], [5.617, 1.312, 17.211], [8.737, 0.154, 13.442], [9.311, 6.528, 15.489], [10.367, 7.14, 18.7], [1.913, 0.042, 18.55], [4.479, 3.813, 14.759], [7.252, 7.552, 11.586]]}, "structure_after_r2SCAN": {"cell_angstrom": [10.5, 10.5, 29.0], "elements": "O O O Si O O O Si Si Si O O O O Si O O O O O O O O O O Si Si O O O Si Si O Si O O Si O O O Si Si Si O Si O O Si O O O O O O O O Si O Si O O Si Si O Si O Si Si O Si O O O Hf O O Hf O O Hf O O O Hf O O Hf Hf Hf O O Hf Hf O O O Hf Hf O O O O O O O Hf O Hf Hf Hf O O O O O O O Hf O O Hf O O Hf O Hf O O O Hf Hf O Hf O O O O O O O O Hf Hf O Ti O O O O O Ti Ga O O O O O Ga O O Ga Ga Ga Ga O", "tags": "100111011010110110000010100110101110001000001010011100100010110000110111221221111112122221112211212222122111121212221111221121111111212112222121111111111111111111111", "positions_angstrom": [[6.429, 9.981, 12.319], [8.244, 7.063, 5.298], [1.873, 1.411, 7.117], [1.659, 3.486, 11.312], [1.053, 4.835, 11.996], [2.563, 6.745, 10.331], [1.326, 9.439, 7.386], [7.753, 6.163, 11.169], [9.675, 2.503, 9.762], [7.905, 9.722, 8.593], [8.062, 1.955, 15.868], [9.821, 8.393, 6.576], [9.262, 6.157, 11.79], [2.413, 2.579, 12.391], [4.308, 3.884, 6.506], [0.47, 9.502, 13.423], [5.325, 3.526, 10.435], [9.495, 9.501, 8.923], [7.973, 9.884, 5.382], [5.726, 4.216, 5.783], [7.394, 2.097, 5.65], [3.8, 10.243, 7.611], [7.092, 9.768, 16.618], [7.485, 3.846, 7.699], [7.63, 6.009, 9.547], [7.238, 3.66, 6.086], [0.405, 1.994, 6.866], [0.48, 2.565, 10.712], [6.92, 5.022, 11.9], [1.698, 5.361, 7.853], [3.132, 8.227, 10.795], [2.68, 9.256, 8.234], [2.707, 3.946, 10.169], [2.02, 9.063, 13.64], [8.61, 1.47, 10.392], [7.784, 0.582, 7.712], [1.443, 4.853, 6.322], [3.001, 4.612, 5.812], [6.692, 2.45, 12.409], [8.394, 4.509, 5.308], [8.338, 4.94, 8.557], [3.43, 1.327, 7.506], [1.965, 6.646, 8.792], [0.536, 7.417, 8.849], [6.254, 8.887, 11.115], [4.382, 4.26, 8.11], [9.178, 4.051, 9.624], [0.031, 8.687, 7.979], [7.431, 8.528, 7.554], [2.527, 9.435, 9.855], [2.894, 9.994, 19.334], [4.75, 8.384, 10.816], [0.649, 3.451, 6.229], [0.347, 5.81, 5.519], [6.915, 9.698, 9.857], [4.195, 2.248, 6.419], [9.213, 5.822, 5.834], [9.158, 5.789, 7.461], [5.905, 3.762, 11.939], [9.852, 1.128, 5.986], [2.614, 8.482, 12.289], [9.966, 10.61, 14.039], [8.248, 0.815, 6.158], [3.086, 7.684, 8.173], [8.273, 8.459, 6.139], [10.147, 2.132, 8.262], [10.21, 5.278, 12.763], [4.064, 3.42, 9.464], [3.798, 1.894, 8.979], [6.454, 2.066, 15.82], [9.454, 3.978, 13.355], [4.707, 4.169, 12.917], [9.034, 1.49, 21.113], [5.111, 10.326, 21.813], [3.365, 2.375, 15.041], [3.837, 3.184, 23.011], [5.31, 6.647, 21.501], [9.488, 3.383, 17.383], [9.347, 8.39, 20.77], [3.817, 4.635, 18.853], [2.556, 2.096, 18.528], [8.349, 5.113, 15.677], [0.169, 1.574, 14.26], [2.73, 8.209, 22.757], [4.888, 4.989, 17.292], [0.942, 4.86, 21.318], [5.204, 3.114, 21.471], [7.664, 1.447, 22.649], [0.272, 6.856, 21.301], [0.069, 10.318, 19.068], [3.275, 10.601, 17.039], [4.371, 1.056, 18.754], [2.49, 4.863, 22.62], [3.291, 10.164, 23.206], [8.622, 4.162, 20.76], [6.997, 7.343, 20.346], [-0.128, 3.058, 21.578], [4.205, 0.421, 15.377], [5.909, 8.595, 22.302], [6.759, 6.434, 22.998], [3.696, 4.767, 20.975], [6.224, 4.832, 21.094], [4.893, 2.966, 19.364], [8.624, 9.968, 22.611], [1.036, 8.804, 21.848], [1.564, 5.902, 15.928], [8.821, 8.736, 18.127], [7.164, 9.596, 14.517], [8.568, 2.86, 19.057], [7.885, 8.068, 22.172], [0.087, 2.892, 19.528], [9.033, 3.117, 23.13], [9.446, 6.127, 19.406], [1.359, 3.193, 23.183], [1.46, 6.618, 23.062], [1.014, 1.201, 21.642], [5.568, 9.968, 19.53], [6.666, 8.733, 18.262], [0.494, 1.141, 16.987], [2.059, 4.788, 17.821], [10.121, 10.297, 21.049], [3.764, 8.237, 21.099], [7.259, 4.265, 18.412], [0.962, 3.094, 17.7], [6.048, 0.504, 23.388], [4.217, 7.449, 15.754], [8.001, 1.083, 18.535], [6.024, 1.024, 14.645], [5.053, 9.102, 14.848], [3.238, 8.03, 18.948], [9.388, 3.41, 15.239], [2.672, 7.175, 17.16], [7.796, 4.76, 22.496], [4.465, 6.484, 19.461], [6.327, 1.386, 21.084], [1.246, 7.46, 19.424], [9.337, 10.008, 15.395], [6.558, 3.199, 22.979], [9.189, 6.493, 22.508], [3.714, 1.388, 21.135], [3.915, 6.475, 23.02], [9.172, 10.568, 17.351], [2.589, 1.583, 22.781], [2.355, 8.022, 14.826], [6.541, 5.294, 16.557], [2.696, 10.544, 14.017], [0.119, 6.169, 14.13], [5.904, 6.435, 15.389], [-0.12, 6.952, 16.623], [0.802, 3.962, 15.724], [7.674, 5.786, 19.37], [1.968, 1.839, 13.915], [7.137, 6.701, 17.835], [4.867, 8.28, 17.515], [6.016, 3.597, 15.458], [3.342, 5.514, 15.087], [8.017, 7.888, 14.439], [7.57, 1.027, 11.811], [5.429, 1.522, 16.994], [8.58, 0.267, 13.22], [9.142, 6.746, 15.196], [10.171, 7.508, 18.386], [1.688, 0.351, 18.215], [4.295, 3.982, 14.625], [7.153, 7.622, 11.497]]}, "run_times": ["melt and quench of 2 cells with the learned potential PET-MAD, 64 runs (165 atoms): 2,139 to 5,651 s each on 4 vCPUs (AMD EPYC, Intel Xeon).", "r²SCAN relaxation, 128 runs (165 atoms): 107 to 778 s each on 16 vCPUs (AMD EPYC, Intel Xeon).", "HSE06 single point, 4 runs (165 atoms): 545 to 797 s each on 16 vCPUs (AMD EPYC)."]}